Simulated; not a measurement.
{"material": "amorphous Ba₀.₆Ta₀.₄O₁.₆ on monolayer MoSe₂", "family": "amorphous insulators on monolayer channels", "design": {"channel": "MoSe2", "host": "Ba", "guest": "Ta", "share": 0.4, "nitrogen": 0}, "what": "one cell of amorphous Ba₀.₆Ta₀.₄O₁.₆", "formula": "Ba21Ta14O56", "method": "Quenched from the melt with the learned potential PET-MAD, which also gave the vibrations, and relaxed with its cell in r²SCAN (our DFT code). The gap with vibrations is from one snapshot, so its difference from the gap at rest is noisy. A gap is at Γ. It passes over one filled level for every 20 anions, and up to as many empty ones that are spread over fewer than ten atoms. The optical permittivity is from r²SCAN in VASP.", "check_against_measurements": {"summary": "This method failed its check, against 20 barriers for holes by photoemission on MoS₂ and WS₂ of one or more layers. A change of insulator was 1.31 eV off (root mean square), where 0.5 was allowed and predicting no change gives 1.28. The values were 1.0 eV off, and the worst, one each of TiO₂ and ZnO, 2.5 eV. Three changes of channel on silica were 0.95 eV off, against 0.57. Six conduction edges by internal photoemission were from 0.4 eV too low to 1.4 eV too high. These figures are from before hydrogen was tethered to the anions in the melt. The channel's gap, which the barrier for electrons subtracts, is unchecked, as are the density, the permittivity and the bonds.", "properties": {}}, "caveats": ["By our own rule, a cell is partly crystallised if its cations' strongest Bragg peak is over half a perfect crystal's. Glassy ones have 0.15 to 0.4 of it, and some lie between.", "The hybrid's gaps of these glasses can miss those of real films by about 2 eV either way. Silica's is 9.9 eV against a measured 8.9 (Afanas'ev and Stesmans, 2000)."], "quench_ps": 13.8, "partly_crystallised": false, "density_g_cm3": 6.0, "optical_permittivity_zz": 3.192, "gap_ev": {"r2scan": 3.533, "hse06": 4.455, "dielectric_dependent_pbe0": 5.717, "dielectric_dependent_pbe0_with_vibrations": 5.865}, "cations": {"Ba": {"anions_around": 6.476, "median_bond_angstrom": 2.746}, "Ta": {"anions_around": 4.929, "median_bond_angstrom": 1.888}}, "largest_force_left_ev_angstrom": 0.399, "structure_from_learned_potential": {"lattice_angstrom": [[12.172, 0.0, 0.0], [0.0, 12.172, 0.0], [0.0, 0.0, 12.172]], "sites_fractional": [["Ba", 0.4571, 0.075, 0.6245], ["O", 0.7301, 0.5831, 0.9833], ["Ta", 0.4321, 0.2392, 0.9874], ["Ba", 0.6899, 0.1289, 0.1821], ["O", 0.5681, 0.2868, 0.2646], ["Ba", 0.7239, 0.2763, 0.914], ["Ta", 0.7963, 0.8632, 0.211], ["Ta", 0.7685, 0.6313, 0.4336], ["O", 0.3645, 0.8852, 0.0634], ["Ba", 0.0639, 0.7502, 0.1759], ["O", 0.9591, 0.8465, 0.7783], ["O", 0.048, 0.179, 0.5744], ["Ba", 0.911, 0.5064, 0.1612], ["Ta", 0.4369, 0.2125, 0.3115], ["O", 0.0661, 0.8154, 0.9705], ["O", 0.7041, 0.6032, 0.5661], ["O", 0.857, 0.0238, 0.6124], ["Ba", 0.2664, 0.0549, 0.1574], ["O", 0.0484, 0.1715, 0.2478], ["O", 0.283, 0.1715, 0.7106], ["Ba", 0.5311, 0.559, 0.8737], ["O", 0.9081, 0.9353, 0.1415], ["Ba", 0.0677, 0.9655, 0.6413], ["O", 0.2838, 0.2924, 0.9193], ["O", 0.5119, 0.3548, 0.9295], ["Ta", 0.6872, 0.382, 0.3191], ["Ta", 0.026, 0.2228, 0.1092], ["O", 0.119, 0.1382, 0.0197], ["Ba", 0.6289, 0.6319, 0.1628], ["Ta", 0.2279, 0.1532, 0.8493], ["O", 0.771, 0.071, 0.8517], ["Ba", 0.2441, 0.2857, 0.5117], ["O", 0.3488, 0.9575, 0.4612], ["Ba", 0.7871, 0.7935, 0.6589], ["O", 0.9627, 0.6115, 0.9699], ["O", 0.6691, 0.8766, 0.1272], ["Ta", 0.998, 0.2667, 0.6876], ["Ta", 0.3654, 0.7483, 0.1393], ["O", 0.0704, 0.5674, 0.2808], ["Ba", 0.0842, 0.5821, 0.4853], ["O", 0.071, 0.369, 0.1004], ["O", 0.1339, 0.6632, 0.8057], ["O", 0.4703, 0.0723, 0.2642], ["O", 0.8893, 0.71, 0.4777], ["O", 0.4663, 0.6864, 0.0398], ["O", 0.8792, 0.1981, 0.0716], ["O", 0.8852, 0.6405, 0.7753], ["O", 0.2342, 0.7413, 0.48], ["O", 0.6381, 0.191, 0.6721], ["O", 0.3566, 0.0982, 0.9301], ["Ta", 0.0075, 0.7205, 0.862], ["Ba", 0.4275, 0.6037, 0.4728], ["O", 0.7647, 0.959, 0.329], ["Ta", 0.5014, 0.7871, 0.6997], ["O", 0.6416, 0.9653, 0.6878], ["O", 0.5618, 0.1484, 0.0054], ["O", 0.251, 0.8512, 0.2526], ["O", 0.4184, 0.6612, 0.713], ["O", 0.5341, 0.7992, 0.5523], ["O", 0.0796, 0.2336, 0.8156], ["O", 0.7124, 0.4273, 0.1764], ["Ba", 0.9594, 0.0007, 0.9397], ["O", 0.5924, 0.4617, 0.4099], ["O", 0.7683, 0.2591, 0.3663], ["O", 0.2477, 0.6575, 0.1098], ["O", 0.266, 0.4744, 0.4417], ["O", 0.3938, 0.2576, 0.1316], ["O", 0.4418, 0.7168, 0.2705], ["O", 0.4502, 0.2173, 0.4625], ["O", 0.6724, 0.7201, 0.3534], ["O", 0.1601, 0.0129, 0.8302], ["Ba", 0.555, 0.9401, 0.9451], ["Ba", 0.92, 0.096, 0.4043], ["O", 0.8094, 0.4922, 0.371], ["O", 0.6146, 0.7573, 0.7973], ["O", 0.4205, 0.9028, 0.761], ["Ba", 0.1188, 0.4451, 0.8968], ["Ba", 0.2332, 0.4568, 0.2321], ["Ba", 0.5454, 0.8911, 0.3662], ["Ta", 0.825, 0.5356, 0.8754], ["Ba", 0.2643, 0.8265, 0.8805], ["O", 0.0367, 0.4062, 0.6497], ["O", 0.8457, 0.7176, 0.2148], ["O", 0.714, 0.4659, 0.7918], ["O", 0.9021, 0.4085, 0.9103], ["Ba", 0.7038, 0.3822, 0.6003], ["O", 0.2852, 0.2353, 0.3112], ["O", 0.1038, 0.9445, 0.4305], ["Ta", 0.7417, 0.0797, 0.7017], ["Ta", 0.2361, 0.8728, 0.4066], ["O", 0.8473, 0.2445, 0.7028]]}, "structure_after_r2scan": {"lattice_angstrom": [[12.099, -0.189, 0.228], [-0.189, 12.225, 0.369], [0.228, 0.369, 11.83]], "sites_fractional": [["Ba", 0.4397, 0.0666, 0.6659], ["O", 0.7664, 0.5309, 0.9497], ["Ta", 0.419, 0.2413, 0.9537], ["Ba", 0.6824, 0.1489, 0.188], ["O", 0.4792, 0.4103, 0.2863], ["Ba", 0.7092, 0.2714, 0.8893], ["Ta", 0.8016, 0.874, 0.261], ["Ta", 0.7622, 0.6244, 0.3654], ["O", 0.393, 0.9343, 0.0996], ["Ba", 0.0872, 0.7533, 0.2129], ["O", 0.8971, 0.839, 0.8224], ["O", 0.0368, 0.1797, 0.583], ["Ba", 0.9355, 0.5117, 0.1259], ["Ta", 0.4732, 0.26, 0.3661], ["O", 0.0249, 0.7658, 0.9998], ["O", 0.6317, 0.5484, 0.4202], ["O", 0.8528, 0.0049, 0.6089], ["Ba", 0.3009, 0.0922, 0.2062], ["O", 0.0845, 0.1994, 0.2609], ["O", 0.235, 0.1119, 0.7056], ["Ba", 0.5337, 0.5305, 0.9679], ["O", 0.9486, 0.9178, 0.2478], ["Ba", 0.0579, 0.9688, 0.681], ["O", 0.2732, 0.2746, 0.8747], ["O", 0.5051, 0.3497, 0.8745], ["Ta", 0.6385, 0.4368, 0.2398], ["Ta", 0.0483, 0.2221, 0.1128], ["O", 0.1423, 0.1315, 0.0354], ["Ba", 0.723, 0.7233, 0.0295], ["Ta", 0.2091, 0.122, 0.8596], ["O", 0.7632, 0.054, 0.8565], ["Ba", 0.2356, 0.2835, 0.5397], ["O", 0.3516, 0.9482, 0.5046], ["Ba", 0.7689, 0.7775, 0.6366], ["O", 0.9924, 0.5667, 0.9079], ["O", 0.7439, 0.9141, 0.1205], ["Ta", 0.9831, 0.2611, 0.7], ["Ta", 0.4059, 0.7936, 0.1656], ["O", 0.0725, 0.5565, 0.2702], ["Ba", 0.0784, 0.5625, 0.4887], ["O", 0.0821, 0.3685, 0.0693], ["O", 0.119, 0.7571, 0.7694], ["O", 0.5008, 0.12, 0.314], ["O", 0.8568, 0.6165, 0.4789], ["O", 0.5133, 0.7588, 0.0576], ["O", 0.9016, 0.1775, 0.0971], ["O", 0.8969, 0.6405, 0.7359], ["O", 0.2329, 0.7221, 0.4803], ["O", 0.6268, 0.1701, 0.6909], ["O", 0.3624, 0.0917, 0.8985], ["Ta", 0.9924, 0.7224, 0.8527], ["Ba", 0.4217, 0.6012, 0.4503], ["O", 0.7536, 0.9961, 0.3388], ["Ta", 0.4915, 0.7434, 0.751], ["O", 0.6362, 0.9503, 0.6787], ["O", 0.5445, 0.1586, 0.0033], ["O", 0.2537, 0.8822, 0.2822], ["O", 0.396, 0.6357, 0.8184], ["O", 0.5217, 0.7357, 0.5967], ["O", 0.0523, 0.1843, 0.8214], ["O", 0.6638, 0.3567, 0.1158], ["Ba", 0.9385, 0.9839, 0.9828], ["O", 0.6167, 0.5732, 0.1631], ["O", 0.6422, 0.2985, 0.3503], ["O", 0.2884, 0.6995, 0.1312], ["O", 0.2548, 0.4693, 0.4453], ["O", 0.3687, 0.2914, 0.087], ["O", 0.4622, 0.7779, 0.3103], ["O", 0.4639, 0.2608, 0.5224], ["O", 0.7205, 0.7797, 0.3886], ["O", 0.1437, 0.9794, 0.8854], ["Ba", 0.5527, 0.9612, 0.9451], ["Ba", 0.9529, 0.0741, 0.4066], ["O", 0.7884, 0.4856, 0.286], ["O", 0.6228, 0.7233, 0.8245], ["O", 0.4257, 0.8725, 0.7915], ["Ba", 0.1452, 0.4364, 0.8569], ["Ba", 0.2488, 0.4366, 0.2367], ["Ba", 0.5572, 0.9136, 0.4371], ["Ta", 0.8482, 0.5068, 0.8185], ["Ba", 0.2576, 0.8074, 0.9221], ["O", 0.0671, 0.3887, 0.652], ["O", 0.8338, 0.7118, 0.2259], ["O", 0.7319, 0.4597, 0.7344], ["O", 0.9201, 0.3694, 0.829], ["Ba", 0.6715, 0.3538, 0.5647], ["O", 0.3201, 0.2497, 0.3427], ["O", 0.1034, 0.929, 0.474], ["Ta", 0.7396, 0.0647, 0.7014], ["Ta", 0.2395, 0.8694, 0.4396], ["O", 0.832, 0.2257, 0.6766]]}, "run_times": ["r²SCAN and HSE06 on the channel in our DFT code, 2 runs (3 to 12 atoms): 10 to 58 s each on 16 vCPUs (AMD EPYC).", "melt, quench and vibrations of the glass with PET-MAD, 6 runs (91 atoms): 1,327 to 1,896 s each on 4 vCPUs (AMD EPYC).", "r²SCAN relaxation of the glass in our DFT code, 6 runs (91 atoms): 195 to 1,430 s each on 16 vCPUs (AMD EPYC, Intel Xeon).", "levels of the glass in our DFT code, once with HSE06 and twice with dielectric-dependent PBE0, 6 runs (91 atoms): 225 to 419 s each on 16 vCPUs (AMD EPYC).", "melt and quench of the film with PET-MAD, 16 runs (129 atoms): 1,557 to 2,532 s each on 4 vCPUs (AMD EPYC).", "relaxation of the sheet on the film with PET-MAD and D3, 16 runs (165 atoms): 388 to 920 s each on 4 vCPUs (AMD EPYC).", "r²SCAN+rVV10 relaxation of the stack in our DFT code, 16 runs (165 atoms): 110 to 252 s each on 16 vCPUs (AMD EPYC, Intel Xeon)."]}